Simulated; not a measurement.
{"formula": "VCu2", "space_group": "I4/mmm", "property": "magnetic ground state among collinear orders", "method": {"name": "r²SCAN", "program": "dft", "known_error": "On metals of V to Ni other than oxides and halides in our tests, it told rightly whether a magnet has a net moment or is an antiferromagnet in 82 of 96, made strong magnets' net moments 14% too large on average, and gave moments to 13 of 22 that have no magnetic order. Its competing phases and elements may have used any of our builds. Put on one zero, their energies agreed within 0.13 meV per atom in nine of ten, but about one magnetic run in fifty ended in another state."}, "notes": ["The moments are spins alone, and a site's is that within a sphere whose radius is about 0.4 of its atom's shortest bond.", "Plain r²SCAN's moments in the antiferromagnetic metals that we tested were about right where the measured ones are large, but 1 to 2 μB too high where those are about 2 μB or less. Plain r²SCAN also gives moments, small or large, to many metals that have no magnetic order."], "caution": "Some of these results are doubtful; see the notes after them.", "values": {"magnetic_order": "antiferromagnetic", "kind_of_order_is_decided_in_this_method": true, "net_moment_μB_per_formula_unit": 0.0, "site_moments_μB": {"V": [1.3, -1.3]}, "list_of_orders": [{"order": "the ground state's order (spins opposed in all of the V–V pairs at 2.57 Å)", "energy_meV_per_magnetic_atom": -105}, {"order": "spins opposed in half of the V–V pairs at 2.57 Å", "energy_meV_per_magnetic_atom": -27}, {"order": "no moments", "energy_meV_per_magnetic_atom": 0}]}, "structure": {"cell": {"a": 2.568, "c": 11.167}, "sites": [["V", "2a", 0, 0, 0], ["Cu", "4e", 0, 0, 0.3282]], "relaxed_in": "r²SCAN", "starting_structure": "a calculated one from the Alexandria database"}, "ground_state": {"method": "r²SCAN", "program": "dft", "energy_above_hull_meV_per_atom": 58}, "notes_on_the_results": {"notes": ["By their coarse meshes of k-points, the list's energies can be several meV off.", "Spins are opposed in all of the V–V pairs at 2.57 Å and in none at 3.63 Å. The spins form alternating (110) layers, 1.8 Å apart.", "This is the lowest state found from ten collinear starts. The list's distances and energies, per V, are from rougher runs with fewer k-points, on one structure close to the final one. With the two compared states relaxed and with the full k-points, this state lies 84 meV per V below the state without moments.", "In its magnetic order, a distortion strains the crystal by up to 0.4%, which is averaged out in the structure that is given."]}}